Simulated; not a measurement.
{"formula": "Sr3SiCl2", "space_group": "Immm", "property": "band gap", "method": {"name": "HSE06, without phonons or spin–orbit coupling, but for the values that name the coupling", "program": "dft", "known_error": "In our tests on 27 semiconductors to which it gave under 1 eV, HSE06 missed the measured gap by 0.2 eV on average."}, "notes": ["The change that spin–orbit coupling makes to the gap is from HSE06 made self-consistent with it.", "Coordinates of k are in the reciprocal axes of the conventional cell."], "structure": {"cell": {"a": 4.531, "b": 6.138, "c": 13.209}, "sites": [["Sr", "2a", 0, 0, 0], ["Sr", "4i", 0, 0, 0.3466], ["Si", "2d", 0.5, 0, 0.5], ["Cl", "4j", 0.5, 0, 0.1732]], "relaxed_in": "r²SCAN+rVV10", "starting_structure": "a calculated one, made by putting other elements into a structure from the Materials Project or the Crystallography Open Database and relaxing it with the learned potential PET-OMat"}, "values": {"band_gap_eV": 0.41, "gap_type": "indirect", "valence_top_at": "Γ", "conduction_bottom_at": "zone-boundary point k = (0, 0, 1)", "least_direct_gap_eV": 0.55, "least_direct_gap_at": "zone-boundary point k = (0, 0, 1)", "band_gap_with_spin_orbit_eV": 0.41, "least_direct_gap_with_spin_orbit_eV": 0.55}, "ground_state": {"method": "r²SCAN+rVV10", "program": "dft", "energy_above_hull_meV_per_atom": 32, "band_gap_eV": 0.06, "magnetic_order": "none"}, "run_times": {"this_property": ["HSE06 single point with band energies, 2 runs (6 atoms, 72 k-points): 18 s (bands at 4 k-points) and 19 s (bands at 1 k-point) on 16 vCPUs (Intel Xeon).", "r²SCAN+SOC single point with band energies (6 atoms, 144 k-points, with a search for the band edges over many further k-points): 9 s on 16 vCPUs (Intel Xeon).", "HSE06+SOC single point (6 atoms, 72 k-points): 60 s on 16 vCPUs (Intel Xeon).", "HSE06+SOC single point with band energies (6 atoms, 72 k-points, bands at 4 k-points): 2.2 min on 16 vCPUs (Intel Xeon).", "r²SCAN single point, 2 runs (6 atoms): 6 s (48 k-points) and 21 s (480 k-points) on 4 vCPUs (Intel Xeon).", "r²SCAN single point with band energies (6 atoms, 243 k-points, bands at 220 k-points): 6 s on 16 vCPUs (Intel Xeon).", "r²SCAN single point with band energies, 2 runs (6 atoms, 243 k-points): 17 s (bands at 11 k-points) and 24 s (bands at 17 k-points) on 4 vCPUs (Intel Xeon).", "Together these used 69 vCPU-minutes."]}}